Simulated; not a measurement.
{"series": "Fluorite oxides with 4 La on cation sites and 4 F on anion sites, in a cell of 32 formula units, stress-free", "what_changes": "the host", "about": "These values are gathered from the members' own records, and the series may have further members that aren't given here. A pair of members is compared in the methods that have both. The methods disagree on it if two put it in opposite orders, each by more than any stated margin, and it's otherwise too close to tell if one is within that margin. Signs are counted likewise. A percentage is null where the mean size is within the margin. Agreement between methods doesn't show that they're right.", "quantities": [{"quantity": "the monoclinic (P2₁/c) phase's energy over the polar phase's, in meV per formula unit", "methods_and_checks": ["DFT, from structures that the learned potential PET-MAD proposed. Each semilocal functional has its own relaxations, and any other method is a single point on those of r²SCAN+rVV10. The nearest checks against measurements follow, for r²SCAN+rVV10. The tetragonal phase's energy over the monoclinic's at 0 K, against the heats of that change in hot HfO2 and ZrO2: 28% too high on 2 values (mark 30%); the change is 98% off. This missed our marks. Whether the dopants with which one lab found a high remanent polarisation (Y, La, Sr, Ba, Nd, Sm and Er) favour polar over monoclinic HfO2, at 6.25%, more than those with a low one (Al, Ga, In, Mg, Co and Ni): 42 of 42 pairs go the right way. This met our marks. The order within either group wasn't tested. Which way HfO2's phases move with more Y, Sr, Ba, Mg or Ce, against experiment: 5 of 6 go the right way. This met our marks. The wrong one is Mg's."], "members": [{"member": "Hf0.5Zr0.5O2", "r²SCAN+rVV10": -13.8, "r²SCAN": -29.3, "PBEsol": -30.0, "LDA": -16.5, "HSE06": -43.5}, {"member": "HfO2", "r²SCAN+rVV10": -18.0, "r²SCAN": -35.3, "PBEsol": -34.1, "LDA": -19.9, "HSE06": -49.4}, {"member": "ZrO2", "r²SCAN+rVV10": -11.9, "r²SCAN": -26.8, "PBEsol": -28.8, "LDA": -15.4, "HSE06": -42.9}], "agreement": {"margin": 2.0, "all methods": {"on_each_member's_sign": {"agree": 3, "disagree": 0}, "on_each_pair's_order": {"agree": 2, "disagree": 0, "too_close_to_tell": 1}}, "r²SCAN against r²SCAN+rVV10": {"on_each_member's_sign": {"agree": 3, "disagree": 0}, "on_each_pair's_order": {"agree": 2, "disagree": 0, "too_close_to_tell": 1}, "mean_difference": -15.9, "mean_absolute_difference_as_percent_of_the_mean_size": 109.2, "mean_absolute_difference_in_changes_between_members_as_percent_of_their_mean_size": 39.3}, "PBEsol against r²SCAN+rVV10": {"on_each_member's_sign": {"agree": 3, "disagree": 0}, "on_each_pair's_order": {"agree": 2, "disagree": 0, "too_close_to_tell": 1}, "mean_difference": -16.4, "mean_absolute_difference_as_percent_of_the_mean_size": 112.6, "mean_absolute_difference_in_changes_between_members_as_percent_of_their_mean_size": 13.1}, "LDA against r²SCAN+rVV10": {"on_each_member's_sign": {"agree": 3, "disagree": 0}, "on_each_pair's_order": {"agree": 2, "disagree": 0, "too_close_to_tell": 1}, "mean_difference": -2.7, "mean_absolute_difference_as_percent_of_the_mean_size": 18.5, "mean_absolute_difference_in_changes_between_members_as_percent_of_their_mean_size": 26.2}, "HSE06 against r²SCAN+rVV10": {"on_each_member's_sign": {"agree": 3, "disagree": 0}, "on_each_pair's_order": {"agree": 2, "disagree": 0, "too_close_to_tell": 1}, "mean_difference": -30.7, "mean_absolute_difference_as_percent_of_the_mean_size": 210.8, "mean_absolute_difference_in_changes_between_members_as_percent_of_their_mean_size": 27.9}}}, {"quantity": "the tetragonal (P4₂/nmc) phase's energy over the polar phase's, in meV per formula unit", "methods_and_checks": ["DFT, from structures that the learned potential PET-MAD proposed. Each semilocal functional has its own relaxations, and any other method is a single point on those of r²SCAN+rVV10. The nearest checks against measurements follow, for r²SCAN+rVV10. The tetragonal phase's energy over the monoclinic's at 0 K, against the heats of that change in hot HfO2 and ZrO2: 28% too high on 2 values (mark 30%); the change is 98% off. This missed our marks. Whether the dopants with which one lab found a high remanent polarisation (Y, La, Sr, Ba, Nd, Sm and Er) favour polar over monoclinic HfO2, at 6.25%, more than those with a low one (Al, Ga, In, Mg, Co and Ni): 42 of 42 pairs go the right way. This met our marks. The order within either group wasn't tested. Which way HfO2's phases move with more Y, Sr, Ba, Mg or Ce, against experiment: 5 of 6 go the right way. This met our marks. The wrong one is Mg's."], "members": [{"member": "Hf0.5Zr0.5O2", "note": "Its own record lists a doubt. The cell that is listed as tetragonal is so only on average. It has distorted with the cell's own period, and only 36% of the Hf and Zr that could have eight bonds keep them. An undistorted tetragonal phase would lie higher.", "r²SCAN+rVV10": 13.1, "r²SCAN": 14.1, "PBEsol": 10.1, "LDA": 4.1, "HSE06": 13.5}, {"member": "HfO2", "note": "Its own record lists a doubt. The cell that is listed as tetragonal is so only on average. It has distorted with the cell's own period, and only 29% of the Hf and Zr that could have eight bonds keep them. An undistorted tetragonal phase would lie higher.", "r²SCAN+rVV10": 15.6, "r²SCAN": 17.2, "PBEsol": 12.0, "LDA": 6.1, "HSE06": 14.4}, {"member": "ZrO2", "note": "Its own record lists a doubt. The cell that is listed as tetragonal is so only on average. It has distorted with the cell's own period, and only 61% of the Hf and Zr that could have eight bonds keep them. An undistorted tetragonal phase would lie higher.", "r²SCAN+rVV10": 7.6, "r²SCAN": 12.4, "PBEsol": 6.3, "LDA": -8.9, "HSE06": 14.7}], "agreement": {"margin": 2.0, "all methods": {"on_each_member's_sign": {"agree": 2, "disagree": 1}, "on_each_pair's_order": {"agree": 0, "disagree": 0, "too_close_to_tell": 3}}, "r²SCAN against r²SCAN+rVV10": {"on_each_member's_sign": {"agree": 3, "disagree": 0}, "on_each_pair's_order": {"agree": 2, "disagree": 0, "too_close_to_tell": 1}, "mean_difference": 2.47, "mean_absolute_difference_as_percent_of_the_mean_size": 20.4, "mean_absolute_difference_in_changes_between_members_as_percent_of_their_mean_size": 47.5}, "PBEsol against r²SCAN+rVV10": {"on_each_member's_sign": {"agree": 3, "disagree": 0}, "on_each_pair's_order": {"agree": 2, "disagree": 0, "too_close_to_tell": 1}, "mean_difference": -2.63, "mean_absolute_difference_as_percent_of_the_mean_size": 21.8, "mean_absolute_difference_in_changes_between_members_as_percent_of_their_mean_size": 28.7}, "LDA against r²SCAN+rVV10": {"on_each_member's_sign": {"agree": 2, "disagree": 1}, "on_each_pair's_order": {"agree": 2, "disagree": 0, "too_close_to_tell": 1}, "mean_difference": -11.7, "mean_absolute_difference_as_percent_of_the_mean_size": 96.4, "mean_absolute_difference_in_changes_between_members_as_percent_of_their_mean_size": 93.8}, "HSE06 against r²SCAN+rVV10": {"on_each_member's_sign": {"agree": 3, "disagree": 0}, "on_each_pair's_order": {"agree": 0, "disagree": 0, "too_close_to_tell": 3}, "mean_difference": 2.1, "mean_absolute_difference_as_percent_of_the_mean_size": 24.0, "mean_absolute_difference_in_changes_between_members_as_percent_of_their_mean_size": 103.7}}}, {"quantity": "the polar phase's gap, in eV", "methods_and_checks": ["DFT, from structures that the learned potential PET-MAD proposed. Each semilocal functional has its own relaxations, and any other method is a single point on those of r²SCAN+rVV10. The gap counts a defect's level. The nearest checks against measurements follow. The HSE06 gap, against a film of Hf0.5Zr0.5O2: 6% too high on 1 value (mark 10%). This met our marks."], "members": [{"member": "Hf0.5Zr0.5O2", "r²SCAN+rVV10": 4.46, "r²SCAN": 4.48, "PBEsol": 3.93, "LDA": 3.92, "HSE06": 5.59}, {"member": "HfO2", "r²SCAN+rVV10": 4.74, "r²SCAN": 4.76, "PBEsol": 4.18, "LDA": 4.14, "HSE06": 5.91}, {"member": "ZrO2", "r²SCAN+rVV10": 4.33, "r²SCAN": 4.34, "PBEsol": 3.81, "LDA": 3.81, "HSE06": 5.45}], "agreement": {"margin": 0.03, "all methods": {"on_each_member's_sign": {"agree": 3, "disagree": 0}, "on_each_pair's_order": {"agree": 3, "disagree": 0}}, "r²SCAN against r²SCAN+rVV10": {"on_each_member's_sign": {"agree": 3, "disagree": 0}, "on_each_pair's_order": {"agree": 3, "disagree": 0}, "mean_difference": 0.0167, "mean_absolute_difference_as_percent_of_the_mean_size": 0.4, "mean_absolute_difference_in_changes_between_members_as_percent_of_their_mean_size": 2.4}, "PBEsol against r²SCAN+rVV10": {"on_each_member's_sign": {"agree": 3, "disagree": 0}, "on_each_pair's_order": {"agree": 3, "disagree": 0}, "mean_difference": -0.537, "mean_absolute_difference_as_percent_of_the_mean_size": 11.9, "mean_absolute_difference_in_changes_between_members_as_percent_of_their_mean_size": 9.8}, "LDA against r²SCAN+rVV10": {"on_each_member's_sign": {"agree": 3, "disagree": 0}, "on_each_pair's_order": {"agree": 3, "disagree": 0}, "mean_difference": -0.553, "mean_absolute_difference_as_percent_of_the_mean_size": 12.3, "mean_absolute_difference_in_changes_between_members_as_percent_of_their_mean_size": 19.5}, "HSE06 against r²SCAN+rVV10": {"on_each_member's_sign": {"agree": 3, "disagree": 0}, "on_each_pair's_order": {"agree": 3, "disagree": 0}, "mean_difference": 1.14, "mean_absolute_difference_as_percent_of_the_mean_size": 25.3, "mean_absolute_difference_in_changes_between_members_as_percent_of_their_mean_size": 12.2}}}, {"quantity": "the barrier to uniform reversal by the tetragonal structure, in meV per formula unit", "methods_and_checks": ["DFT, from structures that the learned potential PET-MAD proposed. Each semilocal functional has its own relaxations, and any other method is a single point on those of r²SCAN+rVV10. A barrier is its top over the starting state, so it leaves out the larger climb from any lower structure on the way. Barriers have no measured values. The nearest checks against measurements follow, for r²SCAN+rVV10. The steepest slope of a uniform reversal's energy against its polarisation, on the route where it's least, against the coercive fields along c of (111) HfO2 films with Ce, Y or Zr: 7.7 times as large on 5 values (mark 50%). This missed our marks. Films switch by nuclei and moving walls."], "members": [{"member": "Hf0.5Zr0.5O2", "r²SCAN+rVV10": 47.3, "r²SCAN": 44.1, "PBEsol": 43.8, "LDA": 43.3, "HSE06": 44.3}, {"member": "HfO2", "r²SCAN+rVV10": 73.5, "r²SCAN": 63.7, "PBEsol": 66.2, "LDA": 72.4, "HSE06": 63.8}, {"member": "ZrO2", "r²SCAN+rVV10": 46.0, "r²SCAN": 43.9, "PBEsol": 43.0, "LDA": 40.6, "HSE06": 45.1}], "agreement": {"margin": 2.0, "all methods": {"on_each_member's_sign": {"agree": 3, "disagree": 0}, "on_each_pair's_order": {"agree": 2, "disagree": 0, "too_close_to_tell": 1}}, "r²SCAN against r²SCAN+rVV10": {"on_each_member's_sign": {"agree": 3, "disagree": 0}, "on_each_pair's_order": {"agree": 2, "disagree": 0, "too_close_to_tell": 1}, "mean_difference": -5.03, "mean_absolute_difference_as_percent_of_the_mean_size": 9.1, "mean_absolute_difference_in_changes_between_members_as_percent_of_their_mean_size": 28.0}, "PBEsol against r²SCAN+rVV10": {"on_each_member's_sign": {"agree": 3, "disagree": 0}, "on_each_pair's_order": {"agree": 2, "disagree": 0, "too_close_to_tell": 1}, "mean_difference": -4.6, "mean_absolute_difference_as_percent_of_the_mean_size": 8.3, "mean_absolute_difference_in_changes_between_members_as_percent_of_their_mean_size": 15.6}, "LDA against r²SCAN+rVV10": {"on_each_member's_sign": {"agree": 3, "disagree": 0}, "on_each_pair's_order": {"agree": 2, "disagree": 0, "too_close_to_tell": 1}, "mean_difference": -3.5, "mean_absolute_difference_as_percent_of_the_mean_size": 6.3, "mean_absolute_difference_in_changes_between_members_as_percent_of_their_mean_size": 15.6}, "HSE06 against r²SCAN+rVV10": {"on_each_member's_sign": {"agree": 3, "disagree": 0}, "on_each_pair's_order": {"agree": 2, "disagree": 0, "too_close_to_tell": 1}, "mean_difference": -4.53, "mean_absolute_difference_as_percent_of_the_mean_size": 8.2, "mean_absolute_difference_in_changes_between_members_as_percent_of_their_mean_size": 32.0}}}, {"quantity": "the barrier to uniform reversal across the cation planes, in meV per formula unit", "methods_and_checks": ["DFT, from structures that the learned potential PET-MAD proposed. Each semilocal functional has its own relaxations, and any other method is a single point on those of r²SCAN+rVV10. A barrier is its top over the starting state, so it leaves out the larger climb from any lower structure on the way. Barriers have no measured values. The nearest checks against measurements follow, for r²SCAN+rVV10. The steepest slope of a uniform reversal's energy against its polarisation, on the route where it's least, against the coercive fields along c of (111) HfO2 films with Ce, Y or Zr: 7.7 times as large on 5 values (mark 50%). This missed our marks. Films switch by nuclei and moving walls."], "members": [{"member": "Hf0.5Zr0.5O2", "r²SCAN+rVV10": 147.3, "r²SCAN": 157.0, "PBEsol": 147.6, "LDA": 148.3, "HSE06": 175.3}, {"member": "HfO2", "r²SCAN+rVV10": 149.2, "r²SCAN": 158.1, "PBEsol": 149.5, "LDA": 150.0, "HSE06": 173.8}, {"member": "ZrO2", "r²SCAN+rVV10": 130.6, "r²SCAN": 140.1, "PBEsol": 131.4, "LDA": 132.8, "HSE06": 157.2}], "agreement": {"margin": 2.0, "all methods": {"on_each_member's_sign": {"agree": 3, "disagree": 0}, "on_each_pair's_order": {"agree": 2, "disagree": 0, "too_close_to_tell": 1}}, "r²SCAN against r²SCAN+rVV10": {"on_each_member's_sign": {"agree": 3, "disagree": 0}, "on_each_pair's_order": {"agree": 2, "disagree": 0, "too_close_to_tell": 1}, "mean_difference": 9.37, "mean_absolute_difference_as_percent_of_the_mean_size": 6.6, "mean_absolute_difference_in_changes_between_members_as_percent_of_their_mean_size": 4.3}, "PBEsol against r²SCAN+rVV10": {"on_each_member's_sign": {"agree": 3, "disagree": 0}, "on_each_pair's_order": {"agree": 2, "disagree": 0, "too_close_to_tell": 1}, "mean_difference": 0.467, "mean_absolute_difference_as_percent_of_the_mean_size": 0.3, "mean_absolute_difference_in_changes_between_members_as_percent_of_their_mean_size": 2.7}, "LDA against r²SCAN+rVV10": {"on_each_member's_sign": {"agree": 3, "disagree": 0}, "on_each_pair's_order": {"agree": 2, "disagree": 0, "too_close_to_tell": 1}, "mean_difference": 1.33, "mean_absolute_difference_as_percent_of_the_mean_size": 0.9, "mean_absolute_difference_in_changes_between_members_as_percent_of_their_mean_size": 7.5}, "HSE06 against r²SCAN+rVV10": {"on_each_member's_sign": {"agree": 3, "disagree": 0}, "on_each_pair's_order": {"agree": 2, "disagree": 0, "too_close_to_tell": 1}, "mean_difference": 26.4, "mean_absolute_difference_as_percent_of_the_mean_size": 18.5, "mean_absolute_difference_in_changes_between_members_as_percent_of_their_mean_size": 18.3}}}, {"quantity": "the barrier on the lowest free path found, in meV per formula unit", "methods_and_checks": ["DFT, from structures that the learned potential PET-MAD proposed. Each semilocal functional has its own relaxations, and any other method is a single point on those of r²SCAN+rVV10. A barrier is its top over the starting state, so it leaves out the larger climb from any lower structure on the way. On a free path the rows of atoms needn't reverse in step, so its barrier depends on the cell's size. The main method is r²SCAN+rVV10. The other methods have only the saddle that is highest in the main one. Barriers have no measured values. The nearest checks against measurements follow, for r²SCAN+rVV10. The steepest slope of a uniform reversal's energy against its polarisation, on the route where it's least, against the coercive fields along c of (111) HfO2 films with Ce, Y or Zr: 7.7 times as large on 5 values (mark 50%). This missed our marks. Films switch by nuclei and moving walls."], "members": [{"member": "Hf0.5Zr0.5O2", "note": "Not every route had a reversed state to search towards.", "r²SCAN+rVV10": 39.7, "r²SCAN": 37.7, "PBEsol": 36.8, "LDA": 36.1, "HSE06": 36.7}, {"member": "HfO2", "note": "Its own record lists a doubt. In LDA no saddle was found near the free path's top, so it has no value there.", "r²SCAN+rVV10": 55.6, "r²SCAN": 46.9, "PBEsol": 48.2, "HSE06": 46.8}, {"member": "ZrO2", "note": "Not every route had a reversed state to search towards.", "r²SCAN+rVV10": 39.6, "r²SCAN": 37.8, "PBEsol": 37.7, "LDA": 37.3, "HSE06": 37.4}], "agreement": {"margin": 2.0, "all methods": {"on_each_member's_sign": {"agree": 3, "disagree": 0}, "on_each_pair's_order": {"agree": 2, "disagree": 0, "too_close_to_tell": 1}}, "r²SCAN against r²SCAN+rVV10": {"on_each_member's_sign": {"agree": 3, "disagree": 0}, "on_each_pair's_order": {"agree": 2, "disagree": 0, "too_close_to_tell": 1}, "mean_difference": -4.17, "mean_absolute_difference_as_percent_of_the_mean_size": 9.3, "mean_absolute_difference_in_changes_between_members_as_percent_of_their_mean_size": 43.1}, "PBEsol against r²SCAN+rVV10": {"on_each_member's_sign": {"agree": 3, "disagree": 0}, "on_each_pair's_order": {"agree": 2, "disagree": 0, "too_close_to_tell": 1}, "mean_difference": -4.07, "mean_absolute_difference_as_percent_of_the_mean_size": 9.0, "mean_absolute_difference_in_changes_between_members_as_percent_of_their_mean_size": 34.4}, "HSE06 against r²SCAN+rVV10": {"on_each_member's_sign": {"agree": 3, "disagree": 0}, "on_each_pair's_order": {"agree": 2, "disagree": 0, "too_close_to_tell": 1}, "mean_difference": -4.67, "mean_absolute_difference_as_percent_of_the_mean_size": 10.4, "mean_absolute_difference_in_changes_between_members_as_percent_of_their_mean_size": 41.3}, "LDA against r²SCAN+rVV10": {"on_each_member's_sign": {"agree": 2, "disagree": 0}, "on_each_pair's_order": {"agree": 0, "disagree": 0, "too_close_to_tell": 1}, "mean_difference": -2.95, "mean_absolute_difference_as_percent_of_the_mean_size": 7.4, "mean_absolute_difference_in_changes_between_members_as_percent_of_their_mean_size": null}}}, {"quantity": "the polarisation that reverses by the tetragonal structure, in μC/cm²", "methods_and_checks": ["DFT, from structures that the learned potential PET-MAD proposed. Each semilocal functional has its own relaxations, and any other method is a single point on those of r²SCAN+rVV10. The nearest checks against measurements follow, for r²SCAN+rVV10. The polarisation by the tetragonal route, against spontaneous ones inferred from Y-doped HfO2 films: 12% off on 3 values (mark 20%). This met our marks. That polarisation, against √3 times the remanent one of (111) HfO2 films with Ce, Y or Zr: 2.1 times as large on 5 values (mark 20%); the changes are 46% off; 2 of 2 go the right way. This missed our marks. A remanent value counts only the part of a film that is polar and switches."], "members": [{"member": "Hf0.5Zr0.5O2", "r²SCAN+rVV10": 41.0, "r²SCAN": 38.5, "PBEsol": 41.1, "LDA": 42.6}, {"member": "HfO2", "r²SCAN+rVV10": 43.7, "r²SCAN": 41.1, "PBEsol": 43.6, "LDA": 46.0}, {"member": "ZrO2", "r²SCAN+rVV10": 42.2, "r²SCAN": 39.8, "PBEsol": 42.2, "LDA": 43.3}], "agreement": {"margin": 0.3, "all methods": {"on_each_member's_sign": {"agree": 3, "disagree": 0}, "on_each_pair's_order": {"agree": 3, "disagree": 0}}, "r²SCAN against r²SCAN+rVV10": {"on_each_member's_sign": {"agree": 3, "disagree": 0}, "on_each_pair's_order": {"agree": 3, "disagree": 0}, "mean_difference": -2.5, "mean_absolute_difference_as_percent_of_the_mean_size": 5.9, "mean_absolute_difference_in_changes_between_members_as_percent_of_their_mean_size": 7.4}, "PBEsol against r²SCAN+rVV10": {"on_each_member's_sign": {"agree": 3, "disagree": 0}, "on_each_pair's_order": {"agree": 3, "disagree": 0}, "mean_difference": 0.0, "mean_absolute_difference_as_percent_of_the_mean_size": 0.2, "mean_absolute_difference_in_changes_between_members_as_percent_of_their_mean_size": 7.4}, "LDA against r²SCAN+rVV10": {"on_each_member's_sign": {"agree": 3, "disagree": 0}, "on_each_pair's_order": {"agree": 3, "disagree": 0}, "mean_difference": 1.67, "mean_absolute_difference_as_percent_of_the_mean_size": 3.9, "mean_absolute_difference_in_changes_between_members_as_percent_of_their_mean_size": 44.4}}}, {"quantity": "the polarisation that reverses across the cation planes, in μC/cm²", "methods_and_checks": ["DFT, from structures that the learned potential PET-MAD proposed. Each semilocal functional has its own relaxations, and any other method is a single point on those of r²SCAN+rVV10. The nearest checks against measurements follow, for r²SCAN+rVV10. The polarisation by the tetragonal route, against spontaneous ones inferred from Y-doped HfO2 films: 12% off on 3 values (mark 20%). This met our marks. That polarisation, against √3 times the remanent one of (111) HfO2 films with Ce, Y or Zr: 2.1 times as large on 5 values (mark 20%); the changes are 46% off; 2 of 2 go the right way. This missed our marks. A remanent value counts only the part of a film that is polar and switches."], "members": [{"member": "Hf0.5Zr0.5O2", "r²SCAN+rVV10": 67.3, "r²SCAN": 68.5, "PBEsol": 67.7, "LDA": 68.1}, {"member": "HfO2", "r²SCAN+rVV10": 65.3, "r²SCAN": 66.2, "PBEsol": 65.5, "LDA": 65.5}, {"member": "ZrO2", "r²SCAN+rVV10": 66.1, "r²SCAN": 67.4, "PBEsol": 66.5, "LDA": 67.0}], "agreement": {"margin": 0.3, "all methods": {"on_each_member's_sign": {"agree": 3, "disagree": 0}, "on_each_pair's_order": {"agree": 3, "disagree": 0}}, "r²SCAN against r²SCAN+rVV10": {"on_each_member's_sign": {"agree": 3, "disagree": 0}, "on_each_pair's_order": {"agree": 3, "disagree": 0}, "mean_difference": 1.13, "mean_absolute_difference_as_percent_of_the_mean_size": 1.7, "mean_absolute_difference_in_changes_between_members_as_percent_of_their_mean_size": 20.0}, "PBEsol against r²SCAN+rVV10": {"on_each_member's_sign": {"agree": 3, "disagree": 0}, "on_each_pair's_order": {"agree": 3, "disagree": 0}, "mean_difference": 0.333, "mean_absolute_difference_as_percent_of_the_mean_size": 0.5, "mean_absolute_difference_in_changes_between_members_as_percent_of_their_mean_size": 10.0}, "LDA against r²SCAN+rVV10": {"on_each_member's_sign": {"agree": 3, "disagree": 0}, "on_each_pair's_order": {"agree": 3, "disagree": 0}, "mean_difference": 0.633, "mean_absolute_difference_as_percent_of_the_mean_size": 1.0, "mean_absolute_difference_in_changes_between_members_as_percent_of_their_mean_size": 35.0}}}]}